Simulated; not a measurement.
{"formula": "MgWO4", "space_group": "P2/c", "property": "the elastic constants, and the bulk, shear and Young's moduli, in a hybrid", "method": {"name": "small strains in a hybrid, starting from the crystal as relaxed in PBE0", "program": "dft", "run_in": "PBE0", "as_run": ["The DFT code strained the relaxed crystal in PBE0. Its stresses are corrected for a coarse k-mesh by runs of r²SCAN."], "in_general": "The crystal is strained slightly along each independent direction, in the hybrid that relaxed it and its own magnetic order. Each cell's atoms are relaxed on a coarse k-mesh, and r²SCAN's change of stress on a fine one corrects for that, except in a magnetic or correlated insulator, or where a strain nearly closes r²SCAN's gap. The moduli are Hill's means at 0 K. The DFT code relaxes the crystal and each strained cell's atoms, and gives the stresses. Our own scripts combine them and fit the constants."}, "notes": ["The DFT code strained the relaxed crystal in PBE0. Its stresses are corrected for a coarse k-mesh by runs of r²SCAN."], "values": {"bulk_modulus_in_GPa": 146, "shear_modulus_in_GPa": 66, "Young's_modulus_in_GPa": 172}, "structure": {"cell": {"a": 4.691, "b": 5.685, "c": 4.918, "beta": 90.67}, "sites": [["Mg", "2e", 0, 0.1728, 0.25], ["W", "2f", 0.5, 0.6818, 0.25], ["O", "4g", 0.2438, 0.1245, 0.6008], ["O", "4g", 0.2856, 0.3928, 0.0627]], "relaxed_in": "PBE0", "starting_structure": "a measured one from the Crystallography Open Database"}, "notes_on_the_results": {"notes": ["Elastic constants in GPa (atoms relaxed under strains of about 1%, x along a and y in the plane of a and b): C₁₁ = 231, C₁₂ = 95.9, C₁₃ = 101, C₂₂ = 222, C₂₃ = 93.0, C₃₃ = 297, C₄₄ = 75.7, C₅₅ = 90.5, C₆₆ = 39.8, C₁₅ = 11.6, C₂₅ = −2.1, C₃₅ = 22.9, C₄₆ = −21.3.", "A polycrystal, by Hill's mean: bulk modulus 146 GPa, shear modulus 65.9 GPa, Young's modulus 172 GPa, Poisson's ratio 0.30.", "Held at the hybrid's lattice and not its own, and with its atoms relaxed, r²SCAN gives a bulk modulus of 150 GPa and a shear modulus of 66.7 GPa."]}, "run_times": {"this_calculation": ["r²SCAN relaxation in a fixed cell for the elastic constants, 9 runs (12 atoms, 150 k-points): from 11 s (6 steps) to 42 s (5 steps) on 16 vCPUs, summing to 3.5 min.", "PBE0 relaxation in a fixed cell for the elastic constants, 8 runs (12 atoms, 36 k-points): from 36 s (3 steps) to 4.8 min (6 steps) on 16 vCPUs, summing to 16 min.", "r²SCAN single point for the elastic constants, 16 runs (12 atoms): from 3 s (36 k-points) to 17 s (150 k-points) on 4 vCPUs, summing to 89 s.", "Together these used 5.3 vCPU-hours."]}}